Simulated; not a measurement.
{"formula": "MgZrCu", "space_group": "I4mm", "property": "relaxed structure and formation energy", "method": {"name": "r²SCAN", "program": "dft", "known_error": "On alloys and other crystals with few anions or none in our tests, it missed measured formation enthalpies by 0.05 eV per atom and volumes by 1.5% on average. Its competing phases and elements may have used any of our builds. Put on one zero, their energies agreed within 0.13 meV per atom in nine of ten, but about one magnetic run in fifty ended in another state."}, "notes": ["A learned potential took the relaxation's first steps, and DFT finished it. No distortion of lower symmetry was looked for, except any that an order of spins or orbitals brings, so the crystal may be unstable against one.", "The hull is built from a list of measured and predicted phases of these elements, in the same method. Most of those were relaxed by a learned potential and then loosely by DFT, which in a few left the potential's cell as it was.", "In our tests the cohesive energies of 22 transition metals missed by 0.4 eV per atom on average, and a compound carries its elements' errors in proportion.", "The states at the Fermi level are averaged over about 0.1 eV.", "The formation energy is relative to hcp Mg, ω-Zr (lower in r²SCAN than its usual form) and fcc Cu.", "Our list of phases has no other structure of this formula, so none was compared.", "r²SCAN can give a metal moments that are too large, or that the real one lacks, and can choose the wrong order."], "caution": "Some of these results are doubtful; see the notes after them.", "structure": {"cell": {"a": 3.085, "c": 11.68}, "sites": [["Mg", "2a", 0, 0, 0], ["Zr", "2a", 0, 0, 0.2909], ["Cu", "2a", 0, 0, 0.6416]], "relaxed_in": "r²SCAN", "before_relaxation": {"source": "a calculated one from the Alexandria database", "space_group": "I4mm", "cell": {"a": 3.057, "c": 11.914}, "sites": [["Mg", "2a", 0, 0, 0], ["Zr", "2a", 0, 0, 0.2927], ["Cu", "2a", 0, 0, 0.642]]}}, "values": {"formation_energy_eV_per_atom": -0.032, "energy_above_hull_meV_per_atom": 97, "cohesive_energy_eV_per_atom": 3.8, "band_gap_eV": 0.0, "states_at_fermi_level_per_eV_per_atom": 0.71, "unenhanced_sommerfeld_coefficient_mJ_per_K2_per_mol_of_atoms": 1.68, "density_g_per_cm3": 5.35, "volume_Å3_per_atom": 18.52, "magnetic_order": "ferromagnetic", "kind_of_order_is_decided_in_this_method": false, "net_moment_μB_per_formula_unit": 0.81, "dimensions_of_bonding": 3, "is_polar": true, "nearest_neighbours_Å": {"Mg–Cu": 2.74, "Zr–Cu": 2.79}, "neighbours": {"Mg": "4 Cu at 2.74 Å, 4 Mg at 3.08 Å and 4 Zr at 3.27 Å", "Zr": "4 Cu at 2.79 Å, 4 Zr at 3.08 Å and 4 Mg at 3.27 Å", "Cu": "4 Mg at 2.74 Å, 4 Zr at 2.79 Å and 4 Cu at 3.08 Å [distorted cuboctahedron]"}, "lowest_mixture_of_other_formulas": [{"formula": "MgZrCu2", "space_group": "Fm-3m", "share_of_atoms": 0.667, "formation_energy_eV_per_atom": -0.182, "structure_is_by_analogy": true}, {"formula": "MgZr", "space_group": "P4/nmm", "share_of_atoms": 0.333, "formation_energy_eV_per_atom": -0.023, "structure_is_from": "OQMD"}], "energy_above_that_mixture_meV_per_atom": 97}, "notes_on_the_results": {"notes": ["Another state ties with parallel spins, which are shown by convention.", "The magnetic order is undecided, since the lowest states are too close to rank with confidence."]}, "run_times": {"relaxation_and_ground_state": ["The learned potential PET-MAD, first guess at the structure, which DFT may not use (3 atoms): 10 s on 4 vCPUs (AMD EPYC).", "r²SCAN single point, 7 runs: from 5 s (3 atoms, 576 k-points, light settings) to 32 s (12 atoms, 144 k-points, spin-polarised, light settings) on 4 vCPUs (AMD EPYC), summing to 2.0 min.", "r²SCAN single point, 4 runs (spin-polarised): from 19 s (12 atoms, 144 k-points, light settings) to 61 s (12 atoms, 1,024 k-points) on 16 vCPUs (AMD EPYC), summing to 2.2 min.", "r²SCAN relaxation (3 atoms, 800 k-points, spin-polarised, 6 steps): 24 s on 4 vCPUs (AMD EPYC).", "r²SCAN relaxation, 3 runs (spin-polarised, 5 steps): from 19 s (3 atoms, 3,888 k-points) to 30 s (12 atoms, 240 k-points) on 16 vCPUs (AMD EPYC), summing to 74 s.", "r²SCAN single point (6 atoms, 288 k-points, spin-polarised, light settings): 29 s on 4 vCPUs (AMD EPYC).", "r²SCAN single point with band energies (3 atoms, 4,096 k-points, bands at 346 k-points, spin-polarised): 16 s on 16 vCPUs (AMD EPYC).", "Together these used 71 vCPU-minutes."]}}